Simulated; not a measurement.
{"formula": "C4H8Br4O2Sn", "space_group": "Pbcn", "property": "orbital make-up of the electronic states", "method": {"name": "r²SCAN+rVV10, with Löwdin's projections of the states", "program": "our DFT code", "known_error": "In our tests on 61 crystals, our DFT code and VASP agreed within 0.05 eV on a centre and 1 point on a share nine times in ten, but another choice of orbitals often changes a share by 10 to 60% of itself, and typically moves a centre by 0.1 eV, or by 0.3 for an early metal's d and 0.7 for a metal's p."}, "notes": ["Our DFT code projects the states on free atoms' orbitals, made orthogonal by Löwdin's method, and our own script averages over energy, so counts and shares are approximate.", "A shell's centre is the mean energy of the middle 80% of its filled states, over all its element's atoms, and its marks are the means around their 10% and 90% points. Its count includes its share of the bonds, so a formally empty shell has one too.", "What a shell has below the lowest energy that is counted, as in the 2s bands of N, O and F, is left out, so its count can be short.", "Energies are from the valence-band top, and states are counted down to −12 eV, or −17 for Sn 5s. A shell may have gaps between its marks, so its centre is a mean and needn't be a level. Weight in a distant band can pull a mark far out, and the centre too.", "The shares of the highest filled and the lowest empty state are means over any states that are degenerate with them. Those within 0.3 eV can differ, since a flatter band nearby can outweigh that state.", "The rest of the states lies in shells that aren't named, such as most elements' outer s, or in no orbital, as between the atoms.", "These states are calculated without spin–orbit coupling, which would split Br 4p and Sn 5p.", "The remaining notes are on the crystal's structure and ground state.", "The gap in r²SCAN+rVV10 is typically 20 to 30% too narrow, by our tests."], "structure": {"cell": {"a": 8.709, "b": 11.193, "c": 11.068}, "sites": [["Sn", "4c", 0, 0.2138, 0.25], ["H", "8d", 0.0212, 0.1223, 0.6244], ["H", "8d", 0.1487, 0.0477, 0.8237], ["H", "8d", 0.1921, 0.1528, 0.0203], ["H", "8d", 0.22, 0.0044, 0.5332], ["C", "8d", 0.0612, 0.0506, 0.8939], ["C", "8d", 0.1362, 0.0661, 0.0153], ["O", "8d", 0.0201, 0.0622, 0.1093], ["Br", "8d", 0.0155, 0.3608, 0.0768], ["Br", "8d", 0.213, 0.3234, 0.7714]], "relaxed_in": "r²SCAN+rVV10", "starting_structure": "a measured one from the Crystallography Open Database"}, "values": {"filled_shells": {"Sn 5s": {"electrons_per_atom": 1.1, "centre_eV": -7.47, "lower_mark_eV": -14.1, "upper_mark_eV": -4.5}, "Sn 5p": {"electrons_per_atom": 1.2, "centre_eV": -3.09, "lower_mark_eV": -6.0, "upper_mark_eV": -1.5}, "H 1s": {"electrons_per_atom": 0.7, "centre_eV": -5.04, "lower_mark_eV": -9.6, "upper_mark_eV": -2.1}, "C 2p": {"electrons_per_atom": 2.8, "centre_eV": -5.17, "lower_mark_eV": -8.2, "upper_mark_eV": -2.2}, "O 2p": {"electrons_per_atom": 4.5, "centre_eV": -4.6, "lower_mark_eV": -9.4, "upper_mark_eV": -0.9}, "Br 4p": {"electrons_per_atom": 5.4, "centre_eV": -1.03, "lower_mark_eV": -3.1, "upper_mark_eV": -0.2}}, "shares_within_0.3_eV_of_the_valence_band_top_percent": {"Br 4p": 89, "O 2p": 6, "C 2p": 3, "H 1s": 1, "the rest": 1}, "shares_within_0.3_eV_of_the_conduction_band_bottom_percent": {"Br 4p": 45, "Sn 5s": 40, "O 2p": 3, "C 2p": 3, "Sn 5p": 1, "H 1s": 1, "the rest": 7}, "shares_of_the_highest_filled_state_percent": {"Br 4p": 90, "O 2p": 6, "C 2p": 2, "H 1s": 1, "the rest": 1}, "shares_of_the_lowest_empty_state_percent": {"Br 4p": 43, "Sn 5s": 41, "O 2p": 4, "C 2p": 3, "H 1s": 1, "the rest": 8}}, "ground_state": {"method": "r²SCAN+rVV10", "program": "our DFT code", "energy_above_hull_meV_per_atom": 145, "magnetic_order": "none"}, "run_times": {"this_property": ["Our DFT code, r²SCAN+rVV10 single point with density of states (76 atoms, 3×3×3 k-mesh, 175-point k-mesh for the density of states): 3.9 min on 16 vCPUs (AMD EPYC)."]}}